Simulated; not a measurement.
{"material": "A monolayer of Al₂Te₃, of α-In₂Se₃'s type", "series": ["A monolayer of Al₂Te₃: the biaxial strain changes", "Monolayers of α-In₂Se₃'s type, with X and Al: the element X changes", "Monolayers of α-In₂Se₃'s type, with Te and X: the element X changes", "Monolayers of α-In₂Se₃'s type, with X–Al–Te–Al–Te from the bottom: the element X changes", "Monolayers of α-In₂Se₃'s type, with Te–Al–X–Al–Te from the bottom: the element X changes", "Monolayers of α-In₂Se₃'s type, with Te–Al–Te–X–Te from the bottom: the element X changes"], "method": "Plane-wave PAW DFT in VASP, with static nuclei and a dipole correction, for a free-standing layer. It's relaxed in r²SCAN+rVV10 at 500 eV and 9×9 k-points, and everything is relaxed again in each of r²SCAN, PBEsol and LDA. In PBEsol and LDA, in which some of its forms have small gaps, the energies of its path and forms are instead from single points on those structures, with 18×18 k-points. The polar form's lattice is relaxed. HSE06 gives single points on the r²SCAN+rVV10 structures, at 350 eV and 6×6 k-points. Levels are generalised Kohn–Sham ones, on the mesh and the lines of symmetry, or for HSE06 on its mesh and at the main method's edges and valleys. Spin–orbit coupling is left out unless it's named, and starts with spin were tried in r²SCAN+rVV10. The layer's type of structure is assumed, and it may never have been made in that form. The polar form is tested by shaking it and relaxing it again without symmetry, in one cell. A reversal is the same in every cell, on the polar form's lattice. Its path is a climbing-image elastic band without symmetry, by way of the lowest of several forms that lie midway between the polarities. Any other of those that lies under that band's top gets a band too, and the lowest top, to within 1%, is the barrier. It's tested for a lower way beside it, by its curvatures or, if it's a midway form, by a shake. HSE06's barrier is the summit of a curve through its energies and slopes at every point of r²SCAN+rVV10's path, or of r²SCAN's on that method's lattice, whichever is lower, and not its own saddle's. Real layers switch by nuclei and moving walls, so the barrier gives no coercive field or Curie temperature. The FFT grids are set by hand, so that compared runs share them, and VASP warns wherever one is under its accurate size.", "definitions": "The cell is hexagonal, with 5 atoms. In the polar form the planes are stacked as AbBcA from the bottom, so that the lower metal is fourfold and the upper one sixfold, and reversal swaps those. The polar shift is the middle anion's height over the metals' mean. A metal counts as sixfold if its second distance to that anion is under 1.38 times its first, unless both metals' are over 1.3 times and they have slid over 0.3 of the lattice constant from the stacking AbCaB. The potential's step is the electrostatic potential in the vacuum above less that below, and so is positive where the dipole points up. An electron's vacuum level is that much higher below than above. The polarisation is the dipole per area, which is ε₀ times the step. The barrier is the top of the path over the polar form, with that form's lattice held.", "known_errors": ["Against measurements, r²SCAN+rVV10's mean absolute error, as a share of their mean, is 0.4% for lattice constants (16 values; 8% in changes between like cases, with 15 of 16 the right way; mark met); 21% for polar displacements in the types of NbOI₂ and CuInP₂S₆ (8 values, mostly too low; 33% in changes between like cases, with 5 of 5 the right way; mark missed); 5% for the metals' pairing in NbOI₂'s type (3 values, mostly too high; 16% in changes between like cases, with 3 of 3 the right way; mark met); and it's right on whether one cell is polar, antipolar or centred for 17 of 17 compounds (mark met). The marks are our own, and were set beforehand. Nearly all those measurements are of bulk crystals, and some at room temperature. They don't include the lattices of SnS, SnSe, GeS or GeSe, on which the methods differ far more.", "Polarisations and barriers weren't checked against measurements. In an early sample of these monolayers, r²SCAN+rVV10's barriers differ from the RPA's by 4.6% (4 cases, mostly above, and 8% at worst). A barrier depends steeply on the lattice. Repeats with other shakes and four times the search found no lower form, and moved the relaxed barriers by up to 0.2 meV a cell in SnS, GeSe and In₂Se₃, and 2.5 meV (0.9%) in CuInP₂S₆.", "In an early sample, Quantum ESPRESSO differs from VASP by 0.1% (2 cases, mostly below, and 0.8% at worst) in the polarisation, and 3.0% (2 cases, and 47% at worst) in the barrier. Each such percentage is the sum of the differences' sizes over the sum of the values'. A later case can differ by more than the sample's worst.", "Band edges and gaps weren't checked against measurements. These methods' gaps, HSE06's included, are usually under a free layer's quasiparticle gap."], "doubts": ["Some of these results are doubtful; see the notes after them."], "verdict": {"r²SCAN+rVV10": "The polar form is a local minimum.", "r²SCAN": "The polar form is a local minimum.", "PBEsol": "The polar form is a local minimum.", "LDA": "The polar form is a local minimum.", "methods_agree_on_whether_it_has_a_stable_polar_form": "yes"}, "form_relaxed_from_a_polar_start": {"r²SCAN+rVV10": {"lattice_A": [4.086], "thickness_A": 6.85, "polar_shift_A": 0.422}, "r²SCAN": {"lattice_A": [4.103], "thickness_A": 6.84, "polar_shift_A": 0.423}, "PBEsol": {"lattice_A": [4.064], "thickness_A": 6.86, "polar_shift_A": 0.441}, "LDA": {"lattice_A": [4.036], "thickness_A": 6.83, "polar_shift_A": 0.437}, "r²SCAN+rVV10_bonds_A": ["Al: 1 Te at 2.54, 3 Te at 2.67", "Al: 3 Te at 2.73, 3 Te at 2.91"], "polarisation_pC_per_m": {"r²SCAN+rVV10": -12.67, "r²SCAN": -12.58, "PBEsol": -11.55, "LDA": -11.66, "HSE06": -12.76}, "potential's_step_V": {"r²SCAN+rVV10": -1.431, "r²SCAN": -1.421, "PBEsol": -1.304, "LDA": -1.317, "HSE06": -1.441}, "gap_eV": {"r²SCAN+rVV10": 1.177, "r²SCAN": 1.219, "PBEsol": 0.841, "PBEsol with spin–orbit coupling": 0.766, "LDA": 0.801, "HSE06": 1.469}, "valence_and_conduction_edges_against_the_vacuum_above_eV": {"r²SCAN+rVV10": [-5.857, -4.68], "r²SCAN": [-5.87, -4.651], "PBEsol": [-5.538, -4.697], "PBEsol with spin–orbit coupling": [-5.472, -4.706], "LDA": [-5.698, -4.897], "HSE06": [-6.036, -4.567]}, "their_places": {"r²SCAN+rVV10": ["0.26 of the way from Γ to M", "M"], "PBEsol with spin–orbit coupling": ["Γ", "0.91 of the way from Γ to M"], "HSE06": ["0.26 of the way from Γ to M", "M"]}}, "other_forms'_energies_on_that_lattice_meV_per_cell": {"with sixfold metals and the middle anion centred (AbCaB)": {"r²SCAN+rVV10": 333.76, "r²SCAN": 388.75, "PBEsol": 155.52, "LDA": 149.73, "HSE06": 383.88}, "with sixfold metals and the middle anion off-centre": {"r²SCAN+rVV10": 141.88, "r²SCAN": 175.62, "PBEsol": 39.68, "LDA": 36.3}, "with both metals fourfold": {"r²SCAN+rVV10": 179.02, "r²SCAN": 161.87}, "polar, but stacked as AbBaC": {"r²SCAN+rVV10": 2.84, "r²SCAN": 2.33, "PBEsol": 6.93, "LDA": 7.24}}, "other_forms'_energies_on_their_own_lattices_meV_per_cell": {"with sixfold metals and the middle anion centred (AbCaB)": {"r²SCAN+rVV10": 276.46, "r²SCAN": 329.0, "PBEsol": 89.53, "LDA": 85.09}, "with sixfold metals and the middle anion off-centre": {"r²SCAN+rVV10": 101.24, "r²SCAN": 134.64, "PBEsol": 2.34, "LDA": 0.17}, "with both metals fourfold": {"r²SCAN+rVV10": 163.31, "r²SCAN": 143.52}, "polar, but stacked as AbBaC": {"r²SCAN+rVV10": 2.75, "r²SCAN": 2.25, "PBEsol": 6.79, "LDA": 7.1}}, "reversal_with_the_lattice_held": {"barrier_meV_per_cell": {"r²SCAN+rVV10": 141.88, "r²SCAN": 162.19, "PBEsol": 67.45, "LDA": 65.61, "HSE06": 147.05}, "HSE06's_summit_on_each_method's_path_meV_per_cell": {"r²SCAN+rVV10": 147.05, "r²SCAN": 164.16}, "methods_agree_that_the_top_is_above_the_polar_form": "yes", "route": {"r²SCAN+rVV10": "By the form with sixfold metals and the middle anion off-centre, which is its top to within 0.5 meV.", "r²SCAN": "By the form with both metals fourfold, which is its top to within 0.5 meV.", "PBEsol": "By the form with sixfold metals and the middle anion off-centre, with a top on each side of that.", "LDA": "By the form with sixfold metals and the middle anion off-centre, with a top on each side of that."}, "r²SCAN+rVV10_path": {"note": "The second half is the first one's image.", "distance_over_all_atoms_A": [0.0, 0.28, 0.56, 0.84, 1.14, 1.44, 1.75, 2.07, 2.32, 2.61], "energy_meV_per_cell": [0.0, 5.9, 20.9, 41.9, 64.8, 88.7, 109.5, 126.7, 137.3, 141.9], "HSE06_energy_meV_per_cell": [0.0, 5.9, 20.9, 41.8, 64.7, 88.9, 109.0, 124.6, 134.9, 147.1], "polar_shift_A": [0.42, 0.42, 0.4, 0.37, 0.32, 0.27, 0.2, 0.13, 0.07, 0.0], "potential's_step_V": [-1.43, -1.43, -1.38, -1.3, -1.17, -1.04, -0.86, -0.64, -0.4, 0.0], "bonds_at_the_top_A": ["Al: 1 Te at 2.65, 1 Te at 2.71, 1 Te at 2.72, 1 Te at 2.76, 1 Te at 3.09, 1 Te at 3.54"], "largest_force_left_at_the_top_eV_per_A": 0.002}}, "other_forms_in_larger_cells": {"search": "The learned potential PET-MAD relaxed 96 shaken starts in cells of 1×1, 2×1, 1×2, 3×1 and 2×2, on the polar form's lattice. It found no other form lower than 10 meV an atom above the polar one."}, "r²SCAN+rVV10_structure_relaxed_from_a_polar_start": {"cell_A": [[3.5383, -2.0428, 0.0], [3.5383, 2.0428, 0.0], [0.0, 0.0, 21.0]], "fractional_positions": {"Te": "0.0000 0.0000 0.3370; 0.3333 0.3333 0.5172; 0.0000 0.0000 0.6631", "Al": "0.3333 0.3333 0.3962; 0.6667 0.6667 0.5980"}}, "notes_on_the_results": {"doubts": ["In PBEsol and LDA the gap closes with no polar shift or at the top, so those energies depend more on the k-mesh."]}, "run_times": ["r²SCAN+rVV10 relaxation in VASP, 6 runs (5 atoms): 81 to 478 s each on 8 vCPUs (AMD EPYC).", "r²SCAN+rVV10 single point and bands in VASP (5 atoms): 77 s on 16 vCPUs (AMD EPYC).", "r²SCAN+rVV10 relaxation in VASP, 8 runs (5 atoms): 244 to 1,293 s each on 16 vCPUs (AMD EPYC, Intel Xeon).", "r²SCAN+rVV10 elastic band in VASP (5 atoms): 1,864 s on 32 vCPUs (AMD EPYC).", "r²SCAN relaxation in VASP, 5 runs (5 atoms): 69 to 196 s each on 8 vCPUs (AMD EPYC, Intel Xeon).", "r²SCAN single point and bands in VASP (5 atoms): 58 s on 16 vCPUs (AMD EPYC).", "r²SCAN relaxation in VASP, 8 runs (5 atoms): 203 to 1,004 s each on 16 vCPUs (AMD EPYC).", "r²SCAN elastic band in VASP (5 atoms): 517 s on 32 vCPUs (AMD EPYC).", "PBEsol relaxation in VASP, 14 runs (5 atoms): 52 to 776 s each on 8 vCPUs (AMD EPYC, Intel Xeon).", "PBEsol single point and bands in VASP (5 atoms): 59 s on 8 vCPUs (AMD EPYC).", "PBEsol single point and bands with spin–orbit coupling in VASP (5 atoms): 283 s on 16 vCPUs (Intel Xeon).", "PBEsol elastic band in VASP (5 atoms): 535 s on 32 vCPUs (AMD EPYC).", "PBEsol single points in VASP, 5 runs (5 atoms): 24 to 74 s each on 8 vCPUs (AMD EPYC, Intel Xeon).", "PBEsol single points in VASP, 15 runs (5 atoms): 47 to 176 s each on 16 vCPUs (AMD EPYC, Intel Xeon).", "LDA relaxation in VASP, 14 runs (5 atoms): 33 to 735 s each on 8 vCPUs (AMD EPYC, Intel Xeon).", "LDA single point and bands in VASP (5 atoms): 56 s on 8 vCPUs (AMD EPYC).", "LDA elastic band in VASP (5 atoms): 722 s on 32 vCPUs (AMD EPYC).", "LDA single points in VASP, 5 runs (5 atoms): 20 to 32 s each on 8 vCPUs (Intel Xeon).", "LDA single points in VASP, 15 runs (5 atoms): 33 to 261 s each on 16 vCPUs (AMD EPYC, Intel Xeon).", "HSE06 single point in VASP, 21 runs (5 atoms): 68 to 284 s each on 32 vCPUs (AMD EPYC, Intel Xeon).", "r²SCAN+rVV10 single points with spin in VASP (5 atoms): 265 s on 16 vCPUs (AMD EPYC).", "r²SCAN+rVV10 single points with spin in VASP (5 atoms): 234 s on 8 vCPUs (Intel Xeon).", "a search for other forms with the learned potential PET-MAD (20 atoms): 185 s on 16 vCPUs (AMD EPYC)."]}